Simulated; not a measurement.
{"title": "Selective deposition: a molecule's loss from a full layer of BuCCH [1-hexyne] on bare Mo(110), by H₂ [hydrogen]", "notation": "A star marks what is bound to the surface. Where an atom or a bond is called the face's, it may be the layer's.", "scope": "Only a few sorts of loss were searched, and “the by-product” is whatever leaves the layer. The co-reactant has to react within the layer. Any that splits elsewhere on the metal and diffuses in is left out. No other isomer of what leaves was searched.", "series": [{"series": "Selective deposition: a molecule's loss from a layer of BuCCH [1-hexyne] on each surface, by H₂ [hydrogen]", "what_changes": "the surface"}, {"series": "Selective deposition: a molecule's loss from a layer of each inhibitor on bare Mo(110), by H₂ [hydrogen]", "what_changes": "the inhibitor"}, {"series": "Selective deposition: a molecule's loss from a layer of BuCCH [1-hexyne] on bare Mo(110), by each co-reactant", "what_changes": "the co-reactant"}], "method": {"slab": "The slab was cut from the bulk crystal, with 4 atomic layers. The lowest 2 are held at the bulk's places. Its pattern was then repeated in a wider cell. It carries a layer of C₆H₉ from BuCCH, held by C–Mo bonds (BuCCH → C₆H₉* + ½ H₂), with 9 in the cell, or 5.9 per nm². Learned potentials proposed that packing, and it's full by our own criterion. For each sort of loss up to three molecules were tried, from the half that the potential finds better held (or the nearest pairs, for a disulfide), and the easiest is given. A weaker one may go sooner, and the last ones later. For this record DFT relaxed all but the 44 held atoms of the slab's 223 (Mo₈₈C₅₄H₈₁), in a periodic cell of 12.96 by 13.34 Å at 117° (1.54 nm²) that is 30 Å high.", "dft": "Plane-wave PAW DFT, with a cutoff of 510 eV (around which the plane waves fade out), a 2×2 mesh of k-points shifted from Γ by 0.5 and 0.5 of a step, Gaussian smearing of 0.2 eV and a dipole correction. Each gas is one molecule in a box, at the same cutoff. Structures were converged on r²SCAN+rVV10's own forces, to 0.03 eV/Å unless a doubt says otherwise, by our optimiser, in which a learned potential only chooses the next point. Each energy is then a single point with a search for lower electronic states, magnetic ones included. The values in optB88-vdW, rev-vdW-DF2 and RPBE are such single points on r²SCAN+rVV10's structures, and not those methods' own minima or saddles. RPBE has no dispersion term, so can put a state that dispersion binds, as it does a large adsorbed molecule, far too high.", "search_for_poses": "The bound state is the lowest unreacted one that the searches for reactions met, so only places near the reacting sites were tried.", "search_for_reactions": "The sorts of reaction were chosen by rule, from the molecule's groups and the face's sites. Each was searched with the potential PET-MAD (PET-MAD-S 1.6, learned from r²SCAN without spin), with D3(BJ) added, from many docked starts at a few sites of each kind, by climbing from half-made bonds and by driving them. DFT followed the likeliest paths of the likeliest sorts, going by their tops and by how firmly their products are held. A product is its own path's, and a lower one may lie at another site. A saddle has a negative curvature in DFT, and was followed down on both sides. No barrier was searched for between the gas, the bound state and a path's own start. A lower path, or another reaction altogether, may exist.", "warnings": "The optimiser's points go through the program's interface for dynamics, which can warn of a trajectory's energy whenever the search jumps to an unrelated structure. A real change of electronic state at a given structure shows against its single point, and is then listed as a doubt.", "states": "All of these are r²SCAN+rVV10's, unless a key names another method. An atom's number is its place in the cell, and a bonded neighbour is any atom within about 1.3 times the sum of the covalent radii, which at a saddle can be a mere contact. Energies count from the surface before the step, with any arriving gas far away. An imaginary wavenumber is from DFT's curvature along a direction that the optimiser's model gave, so its size is a lower limit. Where a molecule has no bound empty level, its LUMO is a state of its box. The dipole is the whole cell's, and is positive where its positive end is on top. Lists of vibrations hold the other atoms still, and so can give a smaller imaginary one. Positions are those of the molecule and the atoms that hold it, with the vacuum along +z."}, "known_errors": ["This method's transition states missed our check against measurements: r²SCAN+rVV10 put 18 of 19, mostly of small molecules on silicon and metals, lower against the gas than experiments do, and was off by 0.38 eV on average (76% of their mean size, or 3.7 decades in a rate at 250 °C), and rev-vdW-DF2 by 0.30 eV (59%). A second check judged r²SCAN+rVV10's mean errors by pass marks that we fixed beforehand. Its measurements are mostly of small molecules, and its desorptions mostly of weakly bound ones, near 200 K. The 55 free-energy barriers to desorption from metals were 22% off, mostly too high, which passes, but is no better than guessing one value for all (rev-vdW-DF2 was 30% off, mostly too low, and misses). Without Au and Ag r²SCAN+rVV10's error is 32%, which would miss. The 31 on bare oxides and graphite were 18% off, which passes (rev-vdW-DF2 was 29% off, and misses). The 20 prefactors of desorption were 1.5 decades off, mostly too high, which only just passes, but is no better than guessing one value for all. The 16 free-energy barriers to a first reaction on metals were 26% off, mostly too low, which misses (rev-vdW-DF2 was 26% off, mostly too low, and misses). The 14 free-energy barriers to a layer's decomposition on metals were 51% off, mostly too high, which misses, and is no better than guessing one value for all (rev-vdW-DF2 was 50% off, and misses). The worst was four times too high, in a perfect layer that left its fragments no free site, and 3 more layers gave no value. The 10 chances that a precursor reacts at a collision were 4.2 decades off, too high in 8, which misses, and is no better than guessing one value for all (rev-vdW-DF2 was 4.0 decades off, too high in 8, and misses). About half of those references are our estimates from the dose that saturates a face, whereas the calculation is for its best site. The 12 chances that H₂ or CH₄ reacts at a collision with a metal were 1.6 decades off, too high in 12, which passes (rev-vdW-DF2 was 1.0 decades off, too high in 10, and passes). The 43 full layers' densities were 27% off, which misses. On metals the outcome was right for 42 of 43 molecules that react on heating, and 18 of 27 that leave whole, which misses. Another 5 of its slowest cases hadn't ended. No rate was checked for a precursor of Mo, Ru or Hf, on a native oxide, or for any precursor on a layer.", "Outside the rates, energies are electronic ones, extrapolated to no smearing, with no zero-point, thermal or entropy terms and no spin–orbit coupling. They hold for this slab and coverage, and the slab's size wasn't varied for this case.", "The layer is one small, perfect patch, and its neighbours' rearranging adds noise to every energy. A molecule beside a gap, a step or an earlier loss may go much sooner. One that has made further bonds to the face or to its neighbours, which this layer leaves out, may go much later.", "These are calculated steps on ideal slabs, and no forecast of whether or where a film grows, even where the methods agree. A rule that we built on such steps called 22 of 50 published cases of selective deposition rightly (44%), where always saying “no selectivity” gets 25."], "doubts": ["Some of these results are doubtful; see the notes after them."], "reactions": [{"sort": "the group's replacement by the co-reactant", "equation": "C₆H₉* + H₂ → BuCCH + H*", "reacting_bonds": {"where_the_path's_search_began": "at a Mo atom bonded to one C and ten Mo, for the second molecule that was tried", "bonds_to_form": ["H225–C194"], "bonds_to_break": ["H224–H225"], "pairs_that_the_search_drew_together": ["H224–Mo70"], "bonds_free_to_break_or_stay": ["C194–Mo67", "C194–Mo69", "C194–Mo87", "C195–Mo67", "C195–Mo87"]}, "outcome": "One saddle was found on the path.", "doubts": ["Some of these results are doubtful; see the notes after them."], "values": [{"quantity": "energy of the highest saddle, from the reactants apart", "eV": {"optB88-vdW": 0.12, "rev-vdW-DF2": 0.04, "RPBE": 0.21}}, {"quantity": "largest rise to a saddle on the path itself", "definition": "The energy of the saddle less that of the path's start.", "eV": {"r²SCAN+rVV10": 0.43, "optB88-vdW": 0.42, "rev-vdW-DF2": 0.4, "RPBE": 0.35}, "agreement": "The slab's 3 methods with dispersion span 0.03 eV, or 7% of r²SCAN+rVV10's value."}, {"quantity": "reaction energy with all the products on the surface, from the reactants apart", "eV": {"r²SCAN+rVV10": -1.25, "optB88-vdW": -1.1, "rev-vdW-DF2": -1.15, "RPBE": -1.06}, "agreement": "The slab's 3 methods with dispersion agree on the sign, and span 0.15 eV, or 12% of r²SCAN+rVV10's value. RPBE, without dispersion, has the same sign as r²SCAN+rVV10."}, {"quantity": "reaction energy with the by-product in the gas, from the reactants apart", "eV": {"r²SCAN+rVV10": 2.37, "optB88-vdW": 2.24, "rev-vdW-DF2": 2.15, "RPBE": -0.18}, "agreement": "The slab's 3 methods with dispersion agree on the sign, and span 0.22 eV, or 9% of r²SCAN+rVV10's value. RPBE, without dispersion, has the opposite sign to r²SCAN+rVV10."}, {"quantity": "desorption energy of the by-product, which includes the surface's relaxation afterwards, with no barrier searched for"}], "states": [{"state": "the path's start", "is": "a minimum", "energy_eV": -0.43, "lengths_Å": {"H225–C194": 2.09, "H224–H225": 1.91, "H224–Mo70": 2.11, "C194–Mo67": 2.25, "C194–Mo69": 1.97, "C194–Mo87": 2.17, "C195–Mo67": 2.18, "C195–Mo87": 2.45}, "bonded_neighbours_Å": {"Mo67": "C195 2.18, C194 2.25, 10 Mo at 2.60 to 3.18", "Mo69": "H225 1.81, C194 1.97, C149 2.19, C150 2.29, 10 Mo at 2.68 to 3.37", "Mo70": "H225 1.87, H224 2.11, C135 2.61, 10 Mo at 2.61 to 3.25", "Mo87": "C89 1.98, C194 2.17, C195 2.45, 10 Mo at 2.70 to 3.22", "C194": "C195 1.34, Mo69 1.97, Mo87 2.17, Mo67 2.25", "C195": "C194 1.34, C196 1.49, Mo67 2.18, Mo87 2.45", "H224": "Mo74 1.81, Mo73 2.04, Mo70 2.11", "H225": "Mo69 1.81, Mo70 1.87"}, "bader_charges_e": {"Mo67": 0.34, "Mo69": 0.88, "Mo70": 0.38, "Mo87": 0.69, "C194": -0.76, "C195": -0.42, "H224": -0.42, "H225": -0.33, "sum over the atoms from the gas": -0.75}, "work_function_eV": 3.47, "dipole_e_Å": 1.16, "other_bonds_since_the_reactants": "Mo69–H225, Mo70–H225, Mo73–H224 and Mo74–H224 formed"}, {"state": "the saddle", "is": "a saddle", "lengths_Å": {"H225–C194": 1.67, "H224–H225": 2.11, "H224–Mo70": 1.96, "C194–Mo67": 2.2, "C194–Mo69": 2.02, "C194–Mo87": 2.36, "C195–Mo67": 2.2, "C195–Mo87": 2.23}, "angles_deg": {"H224–H225–C194": 121, "Mo67–C194–H225": 94, "Mo69–C194–H225": 97, "Mo87–C194–H225": 163}, "imaginary_wavenumber_per_cm": 562, "bonded_neighbours_Å": {"Mo67": "C194 2.20, C195 2.20, 10 Mo at 2.60 to 3.18", "Mo69": "C194 2.02, C149 2.16, C150 2.30, 10 Mo at 2.73 to 3.18", "Mo70": "H225 1.75, H224 1.96, C194 2.64, C135 2.69, 10 Mo at 2.67 to 3.26", "Mo87": "C89 1.98, C195 2.23, C194 2.36, 10 Mo at 2.66 to 3.30", "C194": "C195 1.37, Mo69 2.02, Mo67 2.20, Mo87 2.36, Mo70 2.64", "C195": "C194 1.37, C196 1.49, Mo67 2.20, Mo87 2.23", "H224": "Mo74 1.87, Mo70 1.96, Mo73 2.08", "H225": "Mo70 1.75"}, "bader_charges_e": {"Mo67": 0.28, "Mo69": 0.65, "Mo70": 0.48, "Mo87": 0.76, "C194": -0.71, "C195": -0.47, "H224": -0.43, "H225": -0.19}, "work_function_eV": 3.5, "dipole_e_Å": 1.13, "other_bonds_since_the_reactants": "Mo73–H224 and Mo74–H224 formed"}, {"state": "the path's end", "is": "a minimum", "energy_eV": -1.25, "lengths_Å": {"H225–C194": 1.09, "H224–H225": 2.6, "H224–Mo70": 2.02, "C194–Mo67": 2.27, "C194–Mo69": 2.24, "C194–Mo87": 3.16, "C195–Mo67": 2.28, "C195–Mo87": 2.14}, "bonded_neighbours_Å": {"Mo67": "C194 2.27, C195 2.28, 10 Mo at 2.63 to 3.15", "Mo69": "C149 2.14, C194 2.24, C150 2.29, C195 2.55, 10 Mo at 2.71 to 3.16", "Mo70": "H224 2.02, C194 2.19, 10 Mo at 2.65 to 3.19", "Mo87": "C89 2.00, C195 2.14, 10 Mo at 2.67 to 3.26", "C194": "H225 1.09, C195 1.42, Mo70 2.19, Mo69 2.24, Mo67 2.27", "C195": "C194 1.42, C196 1.53, Mo87 2.14, Mo67 2.28, Mo69 2.55", "H224": "Mo74 1.85, Mo70 2.02, Mo73 2.07", "H225": "C194 1.09"}, "bader_charges_e": {"Mo67": 0.26, "Mo69": 0.63, "Mo70": 0.45, "Mo87": 0.73, "C194": -0.69, "C195": -0.52, "H224": -0.44, "H225": 0.04}, "work_function_eV": 3.45, "dipole_e_Å": 1.18, "other_bonds_since_the_reactants": "Mo69–C195, Mo70–C194, Mo73–H224 and Mo74–H224 formed"}, {"state": "the surface after the step", "is": "a minimum", "lengths_Å": {"H224–Mo70": 2.02}, "bonded_neighbours_Å": {"Mo67": "10 Mo at 2.60 to 3.16", "Mo69": "C149 2.12, C150 2.33, 10 Mo at 2.66 to 3.17", "Mo70": "H224 2.02, C135 2.57, 10 Mo at 2.66 to 3.23", "Mo87": "C89 1.99, 10 Mo at 2.60 to 3.24", "H224": "Mo74 1.86, Mo70 2.02, Mo73 2.05"}, "bader_charges_e": {"Mo67": -0.09, "Mo69": 0.29, "Mo70": 0.25, "Mo87": 0.41, "H224": -0.45}, "work_function_eV": 3.56, "dipole_e_Å": 1.08, "other_bonds_since_the_reactants": "Mo73–H224 and Mo74–H224 formed"}, {"state": "the leaving gas", "is": "a molecule of C₆H₁₀", "lengths_Å": {"H225–C194": 1.06}, "bonded_neighbours_Å": {"C194": "H225 1.06, C195 1.20", "C195": "C194 1.20, C196 1.45", "H225": "C194 1.06"}, "bader_charges_e": {"C194": 0.07, "C195": -0.45, "H225": 0.14}, "homo_lumo_gap_eV": {"r²SCAN+rVV10": 6.47}}], "vibrations_at_its_top": {"method": "r²SCAN+rVV10, harmonic, with imaginary wavenumbers written as negative", "moving_atoms": "C6H11", "zero_point_energy_less_the_reactants_eV": 0.06, "wavenumbers_per_cm": [3090, 3084, 3052, 3031, 3022, 3014, 3005, 2994, 2980, 1616, 1494, 1487, 1480, 1474, 1464, 1440, 1395, 1388, 1368, 1340, 1319, 1294, 1257, 1226, 1121, 1102, 1066, 1026, 963, 928, 916, 897, 780, 728, 722, 674, 656, 516, 438, 416, 324, 309, 264, 216, 191, 149, 139, 126, 91, 68, -564]}, "positions_Å": {"the saddle": "Mo67 6.13 6.46 12.60; Mo69 3.81 8.64 12.66; Mo70 3.51 5.87 12.82; Mo73 1.13 8.09 12.62; Mo74 0.88 5.46 12.62; Mo87 6.50 9.09 12.82; C194 4.99 7.71 14.01; C195 6.28 7.60 14.47; C196 6.97 7.53 15.79; C197 6.22 8.11 16.99; C198 7.10 8.07 18.23; C199 6.41 8.50 19.51; H200 7.94 8.02 15.70; H201 7.19 6.48 16.02; H202 5.92 9.14 16.77; H203 5.30 7.55 17.16; H204 7.99 8.69 18.06; H205 7.48 7.05 18.36; H206 5.59 7.83 19.77; H207 5.98 9.51 19.41; H208 7.10 8.52 20.35; H224 1.91 6.52 13.76; H225 3.92 6.49 14.41", "the surface after the step": "Mo67 6.11 6.50 12.57; Mo69 3.82 8.62 12.61; Mo70 3.52 5.87 12.68; Mo73 1.16 8.07 12.65; Mo74 0.87 5.46 12.64; Mo87 6.45 9.07 12.66; H224 1.93 6.52 13.74"}, "notes_on_the_results": {"doubts": ["At the path's start H224–H225 parted already. No saddle was located for that, and one may lie higher.", "One of the potential's lowest adsorbed complexes reacted as DFT relaxed it, by this step or another, so there may be a way with no barrier."]}}], "rates": {"about": "Rates are by transition-state theory, from each named method's energies on r²SCAN+rVV10's structures, with a value for each temperature. The spread is the range of the methods' logarithms. rev-vdW-DF2 and optB88-vdW are close kin, so their agreement shows little. Gases are ideal, with their translation, rigid rotation, symmetry number and spin. Calculated vibrations are r²SCAN+rVV10's harmonic ones, of the whole molecule and of the surface's light atoms that it engages. A small imaginary one counts as real, and any under 50 cm⁻¹ is raised to that. Every site is taken to cover 0.2 nm², to match the calculated one, to ignore its neighbours and to trap each molecule that strikes it while it's empty. Desorption follows from that by detailed balance. “At once” marks a constant over kT/h, about 10¹³ s⁻¹, where this theory fails and no spread is given. A reaction's rate is how fast an unreacted site is converted for good, if that were its only reaction. A layer's group that leaves as a molecule counts as lost only once it's in the gas. The rate includes the wait for a molecule, so it can't exceed the collisions, and methods that all reach that limit may still differ on the barrier. Tunnelling, other conformers and a weakly bound molecule's free gliding are left out, so the spread isn't the whole error. These are single steps on an ideal face, and not rates of growth.", "celsius": [150, 250, 350, 450], "gas_pressure_Pa": 10, "log10_collisions_with_a_site_per_second": [5.3, 5.2, 5.2, 5.1], "reactions": [{"equation": "C₆H₉* + H₂ → BuCCH + H*", "vibrations": "calculated", "desorption_of_its_by_product": {"log10_prefactor_per_second_at_250_C": 19.7, "arrhenius_activation_energy_eV_at_250_C": {"r²SCAN+rVV10": 3.56, "rev-vdW-DF2": 3.24, "optB88-vdW": 3.28}, "log10_rate_constant_per_second": {"r²SCAN+rVV10": [-22.7, -14.6, -9.1, -5.1], "rev-vdW-DF2": [-18.9, -11.5, -6.5, -2.9], "optB88-vdW": [-19.3, -11.9, -6.8, -3.2], "spread": [3.8, 3.1, 2.6, 2.2]}}, "log10_chance_that_a_colliding_molecule_reacts_before_it_leaves": {"r²SCAN+rVV10": [-25.0, -19.5, -15.7, -13.0], "rev-vdW-DF2": [-22.4, -17.4, -14.0, -11.5], "optB88-vdW": [-23.4, -18.2, -14.7, -12.1], "spread": [2.6, 2.1, 1.7, 1.5]}, "log10_rate_per_site_per_second": {"r²SCAN+rVV10": [-22.7, -14.8, -10.6, -7.9], "rev-vdW-DF2": [-18.9, -12.3, -8.8, -6.4], "optB88-vdW": [-19.4, -13.0, -9.5, -7.0], "spread": [3.8, 2.5, 1.8, 1.5]}}]}, "notes_on_the_results": {"doubts": ["The layer is crowded, in that its weakest molecule gains 1.8 eV less than a lone one in r²SCAN+rVV10. Any one molecule's loss can relieve that, so a fast loss may only thin the layer.", "No bound state of the whole molecule was found."]}, "run_times": ["r²SCAN+rVV10 relaxation, with the learned potential PET-MAD choosing the steps, 9 runs (209 to 225 atoms): 231 to 1,381 s each on 16 vCPUs (AMD EPYC, Intel Xeon).", "r²SCAN+rVV10 single point, with a search for lower electronic states, 15 runs (209 to 225 atoms): 1,259 to 4,461 s each on 16 vCPUs (AMD EPYC, Intel Xeon).", "r²SCAN+rVV10 relaxation of a molecule in the DFT code, with the learned potential PET-MAD choosing the steps, 3 runs (2 to 16 atoms): 15 to 36 s each on 8 vCPUs (AMD EPYC, Intel Xeon).", "r²SCAN+rVV10 single point of a molecule in the DFT code, with a search for lower electronic states, 3 runs (2 to 16 atoms): 15 to 77 s each on 8 vCPUs (AMD EPYC, Intel Xeon).", "search for the step's paths with the learned potential PET-MAD and D3(BJ) (225 atoms): 9,718 s on 32 vCPUs (AMD EPYC).", "r²SCAN+rVV10 search for saddles and their ends in the DFT code, with the learned potential PET-MAD choosing the steps, 7 runs (225 atoms): 3,645 to 24,145 s each on 16 vCPUs (AMD EPYC, Intel Xeon).", "anneals by molecular dynamics, and relaxations with a learned potential, and not DFT, 2 runs (209 atoms): 29 to 80 s each on one shared H100.", "rev-vdW-DF2 single point of a molecule in the DFT code, with a search for lower electronic states, 3 runs (2 to 16 atoms): 9 to 40 s each on 8 vCPUs (AMD EPYC, Intel Xeon).", "optB88-vdW single point of a molecule in the DFT code, with a search for lower electronic states, 3 runs (2 to 16 atoms): 10 to 43 s each on 8 vCPUs (AMD EPYC, Intel Xeon).", "RPBE single point of a molecule in the DFT code, with a search for lower electronic states, 3 runs (2 to 16 atoms): 5 to 26 s each on 8 vCPUs (AMD EPYC, Intel Xeon).", "rev-vdW-DF2 single point, with a search for lower electronic states (223 atoms): 654 s on 16 vCPUs (AMD EPYC).", "optB88-vdW single point, with a search for lower electronic states (223 atoms): 653 s on 16 vCPUs (AMD EPYC).", "RPBE single point, with a search for lower electronic states (223 atoms): 2,176 s on 16 vCPUs (Intel Xeon).", "rev-vdW-DF2 single points on 4 structures in the DFT code, with a search for lower electronic states, 2 runs (225 atoms): 3,367 to 9,377 s each on 16 vCPUs (Intel Xeon).", "optB88-vdW single points on 4 structures in the DFT code, with a search for lower electronic states, 2 runs (225 atoms): 3,621 to 5,044 s each on 16 vCPUs (Intel Xeon).", "RPBE single points on 4 structures in the DFT code, with a search for lower electronic states, 2 runs (225 atoms): 2,209 to 3,047 s each on 16 vCPUs (AMD EPYC, Intel Xeon).", "r²SCAN+rVV10 force constants by finite differences in the DFT code, 7 runs (209 to 225 atoms): 1,707 to 7,514 s each on 16 vCPUs (AMD EPYC, Intel Xeon).", "r²SCAN+rVV10 force constants by finite differences in the DFT code, 2 runs (2 to 16 atoms): 29 to 669 s each on 8 vCPUs (AMD EPYC, Intel Xeon)."]}